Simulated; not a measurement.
{"formula": "RbPuS4", "space_group": "P4/nbm", "property": "refractive index and optical absorption", "method": {"name": "r²SCAN by independent particles, moved to HSE06's gap, without excitons, local fields, phonons or spin–orbit coupling", "program": "dft", "known_error": "In our test on PbTe, whose gap spin–orbit coupling nearly closes, this method falsely made it a solar cell of 28% efficiency."}, "notes": ["Spin–orbit coupling, which is left out, splits a partly filled f shell, and may change the gap and this spectrum markedly.", "The onsets share the error of HSE06's gap. We have no test on such magnets, and in our tests on four magnetic dioxides of actinides HSE06 missed the measured gap by 0.3 eV on average.", "Coordinates of k are in the reciprocal axes of the conventional cell.", "The remaining notes are on the crystal's structure and ground state.", "A partly filled 5f shell has several states in r²SCAN, and a calculation can end in one that is up to 0.1 eV per atom above the lowest, with another gap and another ranking of the magnetic orders.", "r²SCAN puts the filled 5f levels of plutonium too high and the empty ones too low, so the real gap may be much wider than r²SCAN's.", "The ground state's two gaps alone don't show whether spin–orbit coupling has inverted the bands.", "With spin–orbit coupling a gap in r²SCAN is usually too narrow, unless the bands are inverted, so it needn't be nearer the real one than the gap without.", "r²SCAN can choose the wrong magnetic order, or give one to a crystal that really has none."], "caution": "Some of these results are doubtful; see the notes after them.", "values": {"refractive_index_at_long_wavelengths": 2.34, "electronic_permittivity": 5.45, "refractive_index_at_589_nm": 2.8, "refractive_index_at_589_nm_by_polarisation": {"across c": 3.08, "along c": 2.12}, "birefringence_at_long_wavelengths": 0.434, "birefringence_at_589_nm": 1.116, "abbe_number": null, "onset_of_direct_absorption_at_1_per_μm_eV": 2.18, "onset_above_band_gap_eV": 0.09, "onset_of_direct_absorption_at_10_per_μm_eV": 2.2, "direct_absorption_at_589_nm_per_μm": 0, "efficiency_of_an_ideal_solar_cell_0.5_μm_thick_by_direct_absorption_percent": 17.9}, "structure": {"origin_choice": 2, "cell": {"a": 6.031, "c": 8.307}, "sites": [["Rb", "2a", 0.25, 0.25, 0], ["Pu", "2b", 0.25, 0.25, 0.5], ["S", "8m", 0.1266, 0.8734, 0.3007]], "relaxed_in": "r²SCAN", "starting_structure": "a calculated one from the Alexandria database"}, "ground_state": {"method": "r²SCAN", "program": "dft", "energy_above_hull_meV_per_atom": 54, "magnetic_order": "ferromagnetic", "kind_of_order_is_decided_in_this_method": false}, "notes_on_the_results": {"notes": ["Spin–orbit coupling takes much of r²SCAN's gap, so this spectrum, which lacks it, may be far from the real one.", "Every transition is moved up by 1.73 eV, which makes the least direct gap 2.18 eV, as in HSE06. The band gap in HSE06 is 2.09 eV, and without phonons nothing is absorbed between the two.", "The transition across r²SCAN's least direct gap, at a point near k = (0.27, 0, 0.47), is weak: its Kane energy 2|p|²/m is 0.08 eV, as a mean over polarisations (0.12 across c and 0.00 along c). No transition at that point up to 3.0 eV higher has a mean Kane energy of 1 eV. But absorption is strong just above that gap, so the transition across the least direct gap doesn't describe the edge.", "Some polarisation reaches 1 per μm at 2.18 eV, and at 2.68 eV all of them do, a spread of 0.50 eV. By axis, it is first reached at 2.18 eV across c and 2.58 eV along c.", "Up to 9 eV, the mean ε₂, smoothed by 0.1 eV, has peaks of 3.2 at 2.3 eV and 7.1 at 7.2 eV.", "The mean index doesn't rise from 656 nm to 486, where it is 2.56 and 2.19, so it has no Abbe number.", "Sunlight (AM1.5G) offers 12.8 mA/cm² above the band gap of 2.09 eV, of which a film 500 nm thick on a mirror, with no reflection at its front, absorbs 10.9 by direct transitions. With only the radiative loss of a perfect absorber with that gap, a film's efficiency would be 17.9%. That is as uncertain as the absorption near the edge.", "The shift exceeds the gap that it corrects, so the strength of the absorption near the edge is uncertain. Where that absorption is strong, the index is uncertain too, even at long wavelengths. In a magnet one shift for all transitions is crude, and those within an ion's own shell, which colour many such crystals, are missing. Its magnetic order, with its orbitals, has less symmetry than the given structure, and so adds to any difference between polarisations. Domains, or warmth, would average that part out. Local fields, which are strong in a molecule or a molecular ion, would lower the index most along its bonds, and can halve the birefringence. With Pu, spin–orbit coupling could lower the edge by anything from almost nothing to about 1.2 eV, and no value from this spectrum is corrected for that. If p, d or f levels of Pu form a band edge, spin–orbit coupling mixes them, which can brighten a weak or forbidden transition, though not one that parity forbids, and can shrink the spread between polarisations. r²SCAN misplaces the f levels of Pu, so the transitions from or to them are unreliable.", "The order of its spins splits polarisations that the given structure makes alike, so the spread of the onsets is unsure, and the birefringence may owe something to that order.", "The remaining notes are on the crystal's structure and ground state.", "The ground state's moments on plutonium are the spins alone, without the orbital moments that spin–orbit coupling brings. The real moments on plutonium, and their order, may be quite different, or they may vanish.", "A distortion to a lower symmetry shifts atoms by up to 0.01 Å, which is averaged out in the structure that is given."]}, "run_times": {"this_property": ["HSE06 single point with band energies (12 atoms, 24 k-points, bands at 10 k-points, spin-polarised): 11 min on 16 vCPUs (Intel Xeon).", "PBEsol+U single point, 2 runs (12 atoms, 8 k-points, spin-polarised): 8 to 61 s each on 4 vCPUs (Intel Xeon).", "PBEsol+U search for the lowest filling of the orbitals (12 atoms, 8 k-points, spin-polarised, light settings): 98 s on 4 vCPUs (Intel Xeon).", "HSE06 single point with band energies, with its SCF unconverged, 2 runs (12 atoms, 24 k-points, bands at 10 k-points, spin-polarised): 1.9 to 4.5 min each on 16 vCPUs (Intel Xeon).", "r²SCAN single point with independent-particle optics, 2 runs (12 atoms, 120 k-points, spin-polarised): 72 s (1 k-point for the optics, 40 empty bands) and 13 min (80 empty bands, k·p interpolation between the k-points) on 16 vCPUs (Intel Xeon).", "Together these used 8.6 vCPU-hours."]}}